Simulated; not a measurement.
{"formula": "SrPd3P2", "space_group": "C2/m", "property": "optical response and colour of a metal", "method": {"name": "r²SCAN", "program": "dft", "known_error": "In our tests on 21 metals, its reflectance near 633 nm missed the measured one by 4 percentage points in the median, but by 19 to 28 in copper, TiN and AuAl₂, and in an earlier test by 38 in VN."}, "notes": ["The spectrum is that of independent particles, without local fields or spin–orbit coupling. The free electrons' damping isn't calculated, but taken as 0.1 eV. The transitions between bands are smeared by 0.1 eV, and their lifetimes, which would smooth peaks and dips, are left out.", "A reflectance is a flat surface's at normal incidence, and the colour is that of its mirror reflection in daylight. They and ε are means over polarisations. The film is free-standing and has that mean ε, and the sunlight is AM1.5G. The sphere is far smaller than the wavelength, and a value for a range is a mean over photon energy.", "The lowest plasmon is taken as the first energy at which ε₁ rises through zero with an ε₂ under 2, or under 5 if that zero is sharp. The strongest peak of energy loss can lie far higher. Over 8 eV ε₁ often grazes zero, so the plasmon can be many eV wide, and another zero could have counted. Its energy hasn't been tested against measurement."], "structure": {"cell": {"a": 15.225, "b": 4.061, "c": 7.418, "beta": 114.21}, "sites": [["Sr", "4i", 0.1578, 0, 0.069], ["Pd", "4i", 0.0454, 0, 0.3517], ["Pd", "4i", 0.3163, 0, 0.5772], ["Pd", "4i", 0.405, 0, 0.3143], ["P", "4i", 0.182, 0, 0.6679], ["P", "4i", 0.4831, 0, 0.8407]], "relaxed_in": "r²SCAN", "starting_structure": "a calculated one from the Alexandria database"}, "values": {"unscreened_plasma_energy_of_free_electrons_eV": 3.23, "least_unscreened_plasma_energy_over_polarisations_eV": 2.82, "polarisation_of_plasmon_and_onset": "in the direction in which the crystal conducts best", "lowest_plasmon_eV": 15.24, "interband_onset_eV": null, "reflectance_percent": {"450 nm": 39, "550 nm": 42, "633 nm": 55, "650 nm": 56}, "permittivity_at_633_nm": {"ε1": -4.8, "ε2": 9.3}, "interband_ε2": {"0.5 eV": 73, "0.75 eV": 45, "1 eV": 38, "1.25 eV": 27, "1.5 eV": 18, "2 eV": 8.7, "3 eV": 7.9, "5 eV": 5.8}, "plasmonic_quality_−ε1/ε2_at_633_nm": 0.52, "colour_CIELAB": {"L*": 72, "a*": 7, "b*": 7, "C*": 10}, "sunlight_absorbed_by_an_opaque_piece_percent": 43, "daylight_through_a_10_nm_film_percent": 46, "width_of_hyperbolic_range_eV": 0.0, "absorption_of_a_small_sphere_in_water_um2_per_um3": {"400 to 700 nm": 26, "700 to 1350 nm": 6.5}, "mean_interband_ε2_from_800_to_2500_nm": 38}, "ground_state": {"method": "r²SCAN", "program": "dft", "energy_above_hull_meV_per_atom": 32, "magnetic_order": "none"}, "notes_on_the_results": {"notes": ["The free electrons' plasma energy is 3.23 eV (3.9 along b, 2.9 at 4° from a and 2.8 nearly perpendicular to the ab plane). The plasmon is given for light polarised in the direction in which the crystal conducts best. That polarisation's ε₁ first rises through zero at 2.53 eV, but with an ε₂ of 7.3 that is too damped to count as a plasmon. The lowest zero that is sharp, or has little loss, is the plasmon at 15.24 eV.", "For light polarised in the direction in which the crystal conducts best, the ε₂ of the transitions between bands is already over 1 at 0.3 eV, the lowest energy that is looked at, so no onset is given. A clear window, in which it stays under 1 just above the plasmon, is looked for only where the plasmon lies under 5 eV.", "At 633 nm, by axis, ε is −9.4 + 10i at 29° from c, −5.4 + 8.1i along b and 0.38 + 9.4i at 54° from a. Depending on the polarisation, the reflectance runs from 40 to 66%, a contrast of 26 points.", "The absorption of a small sphere of it in water has no strong, clear peak between 0.5 and 5 eV. The sphere's plasmon needs ε₁ near −3.5 and a small ε₂.", "From 1.89 eV to 3.05 eV, ε₁ is negative for one polarisation and positive for another, and that is the widest of several such stretches. But to count as hyperbolic it has to be larger in size than ε₂ in both, and no such range is 0.05 eV wide. Within that stretch it comes nearest at 2.29 eV, where ε is −3.0 + 7.7i at 32° from a and 3.3 + 8.7i at 56° from c."]}, "run_times": {"this_property": ["r²SCAN single point with independent-particle optics (12 atoms, 324 k-points, 162-point k-mesh for the optics, 178 bands, k·p interpolation between the k-points): 48 s on 16 vCPUs (AMD EPYC)."]}}